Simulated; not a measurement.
{"formula": "CaTa2N4", "space_group": "Cmcm", "property": "band gap under pressure", "method": {"name": "r²SCAN, from cells of slightly less and more volume with the shape and atoms relaxed, at 0 K", "program": "dft", "known_error": "In our tests of r²SCAN on nine mostly stiff crystals without moments, the gap's dE/d ln V was on average 1.0 eV from the measured one and its dE/dP 7 meV per GPa, though a soft crystal's error per GPa can be many times that."}, "notes": ["The slopes leave out spin–orbit coupling, which can change them."], "caution": "Some of these results are doubtful; see the notes after them.", "structure": {"cell": {"a": 3.086, "b": 10.281, "c": 10.485}, "sites": [["Ca", "4c", 0, 0.1107, 0.25], ["Ta", "8f", 0, 0.366, 0.0762], ["N", "4a", 0, 0, 0], ["N", "4c", 0, 0.4381, 0.25], ["N", "8f", 0, 0.258, 0.6088]], "relaxed_in": "r²SCAN", "starting_structure": "a calculated one from the Open Quantum Materials Database"}, "values": {"gap_slope_with_pressure_meV_per_GPa": -15.6, "gap_slope_with_log_volume_eV": 3.33, "least_direct_gap_slope_with_log_volume_eV": 2.84, "hydrostatic_bulk_modulus_GPa": 213}, "ground_state": {"method": "r²SCAN", "program": "dft", "energy_above_hull_meV_per_atom": 0, "band_gap_eV": 0.64, "band_gap_with_spin_orbit_eV": 0.64, "magnetic_order": "none"}, "notes_on_the_results": {"notes": ["With 2% less and more volume (steps of 0.02 in ln V), and the shape and atoms relaxed, the pressure changes by +4.46 and −4.07 GPa, which is a bulk modulus of 213 GPa. Each 1% of volume changes a by 0.27%, b by 0.33% and c by 0.41%.", "The r²SCAN gap changes by −67 meV when squeezed and by +67 meV when stretched, so dE/d ln V is 3.33 eV and dE/dP is −15.6 meV per GPa.", "The least direct gap changes by −56 meV when squeezed and by +57 meV when stretched, so its dE/d ln V is 2.84 eV and its dE/dP is −13.3 meV per GPa.", "Its elastic constants didn't settle whether the structure is mechanically stable, and these results are for it with its symmetry kept.", "The remaining notes are on the crystal's structure and ground state.", "At its size, the gap in r²SCAN is typically 20 to 40% too narrow, by our tests, and can be under half the real one."]}, "run_times": {"this_property": ["r²SCAN relaxation in a fixed cell, 6 runs (14 atoms, 240 k-points): from 7 s (1 step) to 19 s (5 steps) on 16 vCPUs (AMD EPYC), summing to 73 s.", "r²SCAN single point with band energies, 2 runs (14 atoms, 180 k-points, bands at 61 k-points): 20 to 21 s each on 4 vCPUs (AMD EPYC).", "r²SCAN single point with band energies (14 atoms, 180 k-points, bands at 61 k-points): 9 s on 16 vCPUs (AMD EPYC).", "Together these used 25 vCPU-minutes."]}}